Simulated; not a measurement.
{"what": "Modifying a surface, as before an etch: added F, on bare ZrN(100)", "coverage": "2 F atoms in the cell, which is 2.4 per nm², or 1/4 for each (1×1) cell of the unreconstructed face", "series": "The coverage changes, through 1, 2, 4, 6, 8, 12, 16 and 24 in the cell.", "method": "Plane-wave PAW DFT in our DFT code, with a smooth cutoff centred on 570 eV, a shifted 4×4 mesh, a dipole correction, and Gaussian smearing of 0.2 eV, extrapolated to zero. Slabs and gases were relaxed in r²SCAN+rVV10. RPBE and rev-vdW-DF2 are single points on the r²SCAN+rVV10 structures and lattice, and of those only rev-vdW-DF2 has dispersion. The cell keeps the untreated lattice, so a modified layer can be strained. Energies have no zero-point, thermal or spin–orbit terms, and none is a barrier. Each slab's energy had a search for lower electronic states, spin-polarised ones included. Each gas is the lowest of a few shapes, in each functional's own lowest spin, which needn't be the measured ground state.", "starting_surface": "Zr₃₂N₃₂, over 83.8 Å². The slab was cut from the bulk crystal, with 4 atomic layers. The lowest 2 are held at the bulk's places.", "search": "Basin hopping with short anneals, on the learned potentials PET-MAD-XS and PET-MAD-S (1.6), which have no spin, tried 6,925 structures, with the added atoms on the surface, in its bonds and beneath it. The lowest structures with other added elements were also tried here, first on a learned potential. The surface's own atoms could move, but none was added or lost. A structure didn't count if a molecule had come off, if two like added atoms had bonded, if one lay among the held atoms, or if it stood over 6 Å above the starting top. DFT calculated 4 of them and relaxed 3, with PET-MAD-S choosing the optimiser's steps. DFT ranked them without spin, apart from the few that had a search for lower states. The lowest in this cell needn't be the real surface's form, nor one that it can reach.", "known_errors": "This surface's values haven't been checked against measurements. On elemental metals, r²SCAN+rVV10 overbound 14 measured adatoms by a mean 12% of their bonds (0.41 eV), and RPBE erred by 5%. Against nine measured enthalpies of reactions among main-group gases, the bare electronic energies were off by a mean 2% (0.16 eV) in r²SCAN+rVV10, 8% in RPBE, 5% in rev-vdW-DF2 and 2% in HSE06. Against four of tungsten's fluorides, which also lack spin–orbit coupling, r²SCAN+rVV10 overbound by a mean 7% (0.9 eV). Removal energies haven't been checked against measurements, and aren't etch rates. They can jump by several eV between coverages, with how well the hole heals. Of about 1,600 whose remaining atoms another calculation also reached, a fifth were over 10% lower with the rest in its lowest known form. RPBE's removal energies can be far below the others'. In one test each on Si, TiN and HfO₂, relaxing the slabs in RPBE at its own volume raised them by 1, 5 and 19% (up to 0.65 eV), which closed under a fifth of that difference. A second search, twice as hard and from another seed, ended over 0.05 eV a cell above or below the first in 3 of 78 plain overlayers, and in 33 of 76 rebuilt layers. Those 33 differed by a median 3% of the mean reaction energy (0.04 eV), and four by over 10%. On the same structures and one k-point, VASP differed from our DFT code by a mean 0.7% in both 173 reaction energies (0.01 eV) and 100 removal energies (0.03 eV).", "lowest_structure_in_r²SCAN+rVV10": "The added atoms lie on the surface, and break none of its back bonds.", "reaction_energies_eV (negative is downhill)": [{"reaction": "1/2 F₂(g) → F(surface)", "mean_from_the_starting_surface": {"r²SCAN+rVV10": -5.24, "RPBE": -4.71, "rev-vdW-DF2": -4.89}, "methods_on_its_sign": "they agree", "mean_from_1_to_2_in_the_cell": {"r²SCAN+rVV10": -5.21, "RPBE": -4.67, "rev-vdW-DF2": -4.86}}, {"reaction": "F(g) → F(surface)", "mean_from_the_starting_surface": {"r²SCAN+rVV10": -6.1, "RPBE": -5.68, "rev-vdW-DF2": -6.07}, "methods_on_its_sign": "they agree"}, {"reaction": "HF(g) → F(surface) + 1/2 H₂(g)", "mean_from_the_starting_surface": {"r²SCAN+rVV10": -2.43, "RPBE": -2.01, "rev-vdW-DF2": -2.18}, "methods_on_its_sign": "they agree"}], "taking_off_an_atom": {"about": "The energy to take one atom of the surface into the gas, alone or with ligands from within 5 Å. PET-MAD-S ranked up to 12 unlike atoms that have enough within that reach, mostly with only their own and the nearest others, and DFT relaxed what the easiest of those left behind. That had no further search, so each value is an upper bound on its reaction's energy in this cell. A lone atom was taken from a modified site. Bonds and moves are net changes, since a like atom can drop into the hole. Only these products were tried.", "from_this_surface": [{"leaves_as": "ZrF(g)", "its_unpaired_electrons_in_r²SCAN+rVV10": 3, "energy_eV": {"r²SCAN+rVV10": 8.36, "RPBE": 7.32, "rev-vdW-DF2": 8.54}, "methods_on_the_sign": "they agree", "bonds_cut": {"Zr–N": 5}, "its_ligands": "It had 1 of its 1 ligand already.", "atoms_tried": 2, "largest_move_of_the_rest_Å": 0.16}], "from_the_starting_surface": [{"leaves_as": "Zr(g)", "its_unpaired_electrons_in_r²SCAN+rVV10": 4, "energy_eV": {"r²SCAN+rVV10": 8.88, "RPBE": 8.31, "rev-vdW-DF2": 9.48}, "methods_on_the_sign": "they agree", "bonds_cut": {"Zr–N": 5}, "atoms_tried": 1, "largest_move_of_the_rest_Å": 0.18}]}, "the_modified_layer": {"about": "All in r²SCAN+rVV10, as means over each group. For the surface's own atoms, two numbers are the values before and after the modification. Bonds are judged by distance. A back bond joins two of the starting surface's atoms, other than H and terminal groups, and counts as broken once it's 25% longer or another atom has gone into it. ICOHP (more negative for a stronger covalent bond, and not a bond energy) and the bond order ICOBI come from our DFT code's own, still provisional projection, and compare only between bonds of the same elements. Bader's charges are left out where their basins are in doubt. Löwdin's depend on the projection, and show only trends.", "added_atoms": [{"atoms": "2 F, bonded to 1 Zr", "height_over_those_Å": 1.94, "Bader_charge_e": -0.74, "Löwdin_charge_e": -0.47, "F–Zr": {"length_Å": 1.944, "ICOHP_eV": -6.38, "ICOBI": 0.78}}], "lowest_and_highest_added_atom_over_the_starting_top_Å": [2.09, 2.09], "mean_distance_to_the_nearest_like_added_atom_Å": {"F": 4.57}, "the_surface's_atoms": [{"atoms": "2 Zr, bonded to 1 F of the added atoms", "rise_Å": 0.29, "Bader_charge_e": [1.99, 2.35], "change_of_Löwdin_charge_e": 0.31, "back_bonds_an_atom": {"before": 5.0, "kept": 5.0}, "kept_back_bonds": {"to": "N", "length_Å": [2.268, 2.32], "ICOHP_eV": [-3.69, -3.26], "ICOBI": [0.581, 0.492]}}], "broken_back_bonds_in_the_cell": 0}, "levels_eV": {"work_function_before_and_after": {"r²SCAN+rVV10": [2.29, 3.78], "RPBE": [2.13, 3.66], "rev-vdW-DF2": [2.72, 4.11]}, "its_change": {"r²SCAN+rVV10": 1.49, "RPBE": 1.53, "rev-vdW-DF2": 1.39}}, "other_structures": {"others_that_r²SCAN+rVV10_relaxed_to_within_0.01_to_0.2_eV_a_cell": 2}, "structure": {"about": "Relaxed in r²SCAN+rVV10, in Cartesian Å, and without its 32 deepest atoms.", "cell": [[9.154, 0.0, 0.0], [0.0, 9.154, 0.0], [0.0, 0.0, 26.0]], "added": ["F 9.15 0.00 11.01", "F 9.15 4.58 11.01"], "others": ["Zr 0.00 4.58 9.06", "Zr 0.00 0.00 9.06", "N 4.58 2.29 8.92", "N 4.58 6.87 8.92", "N 2.29 4.58 8.86", "N 2.29 0.00 8.86", "N 6.87 4.58 8.86", "N 6.87 0.00 8.86", "N 9.15 2.29 8.82", "N 0.00 6.87 8.82", "Zr 4.58 4.58 8.77", "Zr 4.58 0.00 8.77", "Zr 2.31 2.29 8.76", "Zr 2.31 6.87 8.76", "Zr 6.84 2.29 8.76", "Zr 6.84 6.87 8.76", "N 0.00 4.58 6.66", "N 0.00 0.00 6.66", "N 4.58 0.00 6.62", "N 4.58 4.58 6.62", "N 2.28 6.87 6.61", "N 2.28 2.29 6.61", "N 6.87 6.87 6.61", "N 6.87 2.29 6.61", "Zr 4.58 2.29 6.58", "Zr 4.58 6.87 6.58", "Zr 0.00 6.87 6.57", "Zr 0.00 2.29 6.57", "Zr 6.90 4.58 6.56", "Zr 6.90 0.00 6.56", "Zr 2.26 4.58 6.56", "Zr 2.26 0.00 6.56"]}, "run_times": ["r²SCAN+rVV10 relaxation of the starting surface in our DFT code, with other functionals' single points (64 atoms): 1,320 s on 16 vCPUs (AMD EPYC).", "r²SCAN+rVV10 relaxations of a gas in our DFT code, with other functionals' single points, 6 runs (1 to 2 atoms): 29 to 2,226 s each on 8 vCPUs (AMD EPYC, Intel Xeon).", "relaxations with the treatment undone, on the learned potential PET-MAD-S (1.6): 21 s on 32 vCPUs (AMD EPYC 9755).", "r²SCAN+rVV10 relaxations of the surfaces that products leave behind, in our DFT code, with other functionals' single points, 2 runs (63 to 64 atoms): 654 to 811 s each on 32 vCPUs (AMD EPYC 9755, Intel Xeon).", "basin hopping on the learned potentials PET-MAD-XS and PET-MAD-S (1.6), 2 runs (66 atoms): 633 to 727 s each on 16 vCPUs (AMD EPYC, Intel Xeon).", "r²SCAN+rVV10 relaxations of a coverage's candidates in our DFT code, with other functionals' single points (66 atoms): 2,630 s on 32 vCPUs (Intel Xeon).", "relaxations with a learned potential, and not DFT (66 atoms): 1 s on one shared H100.", "a look for atoms to remove, on the learned potential PET-MAD-S (1.6): 12 s on 32 vCPUs (AMD EPYC 9755)."]}